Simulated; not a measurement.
{"formula": "La6CoZnIn2", "space_group": "R-3", "property": "plasma frequency and Fermi velocity", "method": {"name": "r²SCAN", "program": "The DFT code and BoltzTraP2 26.3.1", "known_error": "In our tests on 28 metals, its plasma frequencies missed the measured ones by 13% in the median and were mostly too high, most of all in the magnets Fe and FeSn, at 1.7 and 2.6 times the measured."}, "notes": ["BoltzTraP2 interpolated the bands from 1342 irreducible k-points. The sums over the Fermi surface are at 300 K, without spin–orbit coupling. The plasma frequency is Drude's, unscreened. All electrons are taken to have one mean free path λ, which isn't calculated. Correlations that make electrons heavier are left out.", "These are the figures of the magnetic order that is given, and can change much with that order.", "The remaining notes are on the crystal's structure and ground state.", "r²SCAN puts the magnetic metals Cr, Fe and Co too low in energy beside many of their compounds, so one that has been made can seem unstable, most of all where that element is among its competing phases.", "r²SCAN can give a metal moments that are too large, or that the real one lacks, and can choose the wrong order."], "structure": {"cell": {"a": 9.119, "c": 12.135}, "sites": [["La", "18f", 0.0015, 0.3638, 0.7367], ["Co", "3a", 0, 0, 0], ["Zn", "3b", 0, 0, 0.5], ["In", "6c", 0, 0, 0.2244]], "relaxed_in": "r²SCAN", "starting_structure": "a calculated one from the Alexandria database"}, "values": {"plasma_frequency_eV": 1.97, "rms_fermi_velocity_1e5_m_per_s": 2.85, "resistivity_times_mean_free_path_1e-16_ohm_m2": 39.1, "lowest_plasma_frequency_eV": 1.91, "highest_plasma_frequency_eV": 2.07, "resistivity_times_mean_free_path_along_best_axis_1e-16_ohm_m2": 34.7, "resistivity_times_mean_free_path_along_worst_axis_1e-16_ohm_m2": 41.7}, "ground_state": {"method": "r²SCAN", "program": "dft", "energy_above_hull_meV_per_atom": 88, "magnetic_order": "antiferromagnetic"}, "notes_on_the_results": {"notes": ["The plasma frequency is 1.91 eV in the ab plane and 2.07 along c, with a root mean square of 1.97. On their own k-mesh, these sums have 0.53 states per eV and atom at the Fermi level.", "The resistivity times λ is 41.7 × 10⁻¹⁶ Ω m² in the ab plane and 34.7 along c, with a harmonic mean of 39.1."]}, "run_times": {"this_property": ["r²SCAN single point with band energies, 12 runs (20 atoms, 200 k-points, spin-polarised): from 67 s (bands at 23 k-points) to 6.1 min (bands at 320 k-points) on 16 vCPUs, summing to 40 min.", "BoltzTraP2, band interpolation and Boltzmann transport, 5 runs (20 atoms, 24 bands): from 4 s (23 irreducible k-points) to 13 s (1,342 irreducible k-points) on 4 vCPUs (Intel Xeon), summing to 31 s.", "Together these used 11 vCPU-hours."]}}